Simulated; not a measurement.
{"formula": "RbTaO3", "space_group": "C2/m", "property": "point defect", "of": {"defect": "Pm on Rb's site", "site": ["Rb", "4i", 0.3382, 0, 0.2608]}, "method": {"name": "r²SCAN supercell at one k-point, searched from several starting structures in PBEsol, relaxed in VASP, given its energies by single points in our DFT code, corrected for its size, and set against HSE06's band edges, with the 4f electrons of Pm held in the core, as many as Pm³⁺ has", "program": "VASP 6.6.1 for the supercells' structures, with our DFT code for their energies, our DFT code for the band edges and the permittivity, and pydefect 0.10.1 for the correction", "known_error": "This sort of defect wasn't checked systematically, but donors' levels deeper than 0.1 eV were 0.4 eV from measured ones on average, and anion vacancies' 0.6 eV; any level at which the 4f shell of Pm gains or loses an electron is missing, and so is any charge that needs one; formation energies were 0.5 eV off for Schottky and Frenkel pairs, nearly all in halides, and a like calculation of neutral oxygen vacancies was 0.8 eV off. All those tests but the oxygen vacancies' had VASP's energies for the supercells, and not our DFT code's. The cells weren't relaxed again in our DFT code, which would usually change the energies only slightly."}, "notes": ["Charges from +2 to 0 were calculated, in a supercell of 60 atoms whose images lie 9.6 Å apart. There, at one mean-value k-point, away from Γ, VASP relaxed eleven defect structures with PBEsol, and then, with r²SCAN, the best at each charge that the defect held. A relaxation stops, often at its first step in the second functional, once it is predicted to gain under 4 meV more in the first or 8 meV in the second, and that gain is counted. One that runs out of steps may have up to 50 meV left. The size correction (after Kumagai and Oba) uses a static permittivity of 8 to 22 by axis. Of two sites it is on the one that is lowest at a charge of +2, by 1.30 eV in PBEsol. Its other charges were started only there, and on another site its levels may differ.", "The 4f electrons of Pm are held in the core, so any band edge, level or trapping that they would bring is left out.", "Only the nearest neighbours are listed, so longer bonds may be left out. In such a compound of Ta, HSE06's gap may be too wide as well as too narrow, and the levels' depths err with it. The edges' error also passes into the formation energies of charged states, and of those with a shallow or localised carrier.", "The remaining notes are on the crystal's structure and ground state.", "In a wide-gap oxide of Ti, V, Nb, Ta, Mo or W, the gap in r²SCAN is typically 0 to 15% below the measured edge of absorption, by our tests."], "caution": "Some of these results are doubtful; see the notes after them.", "structure": {"cell": {"a": 9.614, "b": 8.52, "c": 8.169, "beta": 95.06}, "sites": [["Rb", "4g", 0, 0.234, 0], ["Rb", "4i", 0.3382, 0, 0.2608], ["Ta", "4h", 0, 0.1894, 0.5], ["Ta", "4i", 0.2604, 0, 0.6959], ["O", "4i", 0.1227, 0, 0.448], ["O", "4i", 0.3315, 0, 0.909], ["O", "8j", 0.1135, 0.34, 0.3977], ["O", "8j", 0.1197, 0.1672, 0.7111]], "relaxed_in": "r²SCAN", "starting_structure": "a measured one from the Crystallography Open Database"}, "values": {"host_band_gap_eV": 5.13, "stable_charges": [2, 1], "further_charges_may_be_stable": true, "transition_levels": [{"charges": "+2/+1", "above_valence_band_eV": null, "below_conduction_band_eV": null}], "formation_energy_with_fermi_level_at_valence_band_top_eV": {"+2": -6.42, "+1": null}, "formation_energy_with_fermi_level_in_mid_gap_eV": -1.29, "growth_for_these_energies": {"favours_the_defect": "most", "chemical_potentials_from_elements_at_0_K_eV": {"Pm": -2.62, "Rb": -0.4}, "in_equilibrium_with": ["elemental Ta", "solid Rb₈Ta₆O₁₉ from the Materials Project", "solid PmTaO₄ (structure by analogy)"]}, "unpaired_electrons_outside_4f_shells": {"+2": 0, "+1": 1}}, "ground_state": {"method": "r²SCAN", "program": "our DFT code", "energy_above_hull_meV_per_atom": 0, "magnetic_order": "none"}, "notes_on_the_results": {"notes": ["Aligned by the mean electrostatic potential, HSE06's valence-band top lies 0.73 eV below r²SCAN's, and its conduction-band bottom 0.31 eV above r²SCAN's, whose gap is 4.10 eV with the supercell's settings. These values leave out spin–orbit coupling, which narrows the ground state's gap by 0.03 eV. Unless it is said below, a deep level stays put while those edges move, so its depth changes by that edge's shift.", "The formation energies and levels are from single points in our DFT code with r²SCAN, at the same k-point, on the structures that VASP relaxed: the perfect cell's and the defect's at charges of +2 and 0, and also as the trapped electron distorts it. The elements' energies are our DFT code's too, as the chemical potentials are. The structures, the spins, the orbitals that decide which states count, the band masses and the relaxation that follows a capture are VASP's. So are r²SCAN's own gap and band edges above. Our DFT code holds the 4f electrons of Pm in the core too, with an f projector that was set by agreement with VASP.", "It isn't known whether the defect can turn negative.", "At a charge of +2, it has 7 O at 2.39 to 2.64 Å, where Rb had 8 O at 2.68 to 3.10 Å (of which 1 O is now 3.46 Å away), and lies 0.8 Å off the site. At a charge of +1 the defect has the localised electron. 47% of its orbital is on one Ta, with 9% on another Ta and 6% on one Pm nearby. The first Ta's 6 bonds to O, of 1.95 to 2.07 Å, change by between −0.01 and +0.09 Å.", "The following capture's numbers are only for information, and aren't settled, since the energy of one of its two charges isn't. At a charge of +1 the defect can capture a hole from the valence-band top, which frees 4.43 eV. The atoms then move, by 2.1 amu^½ Å in mass-weighted distance, and give 1.01 eV to phonons, so the emission peaks at 3.43 eV. Of that relaxation, 0.49 eV is the correction for the cell's size, mostly for the ions' polarisation beyond it. The motion and its forces are only those within the cell. By the forces that set off that motion, the phonons' mean energy is 76 meV, and so the Huang–Rhys factor is 13. That makes the band 0.65 eV wide at half its height in the cold, and 0.69 eV at 300 K. The two states' parabolas cross 2.9 eV up, which is the classical barrier to capture without light. Any error in HSE06's gap passes into these energies.", "These further numbers aren't settled. A state at a charge of 0 isn't counted, since this method can't put a further, loosely held electron on the same footing as the trapped first one. If it is counted, then by r²SCAN's own states, at +2 and 0, without the trapped one, (+2/0) lies 0.16 eV below the conduction-band bottom. A carrier in a wide orbital is counted from its band edge there, and moves with it from r²SCAN to HSE06. The energy of so spread an electron depends on the cell. At its one k-point, the perfect crystal's lowest empty level lies 0.06 eV above the conduction-band bottom.", "At a charge of +1 the electron is loosely trapped. In our tests such ones came out up to 1.1 eV deeper than in HSE06, so that charge's energy and levels aren't settled. Whether a charge more negative than +1 is stable isn't known, since that turns on an energy that this method can't give.", "These numbers aren't settled, and are only for information. With the Fermi level at the valence-band top, the formation energy came out at −1.98 eV at a charge of +1 and 2.99 eV or less at 0. A bound isn't a run's energy, but that of the next charge with a weakly bound carrier added. A localised carrier's energy is from an orbital of the distorted cell without it, and moves with its band edge from r²SCAN to HSE06. Counted from the valence-band top, the runs put the level (+2/+1) at 4.43 eV.", "O₂ is taken as no richer than at 1000 K and 1 bar, and all else is at 0 K. With the Fermi level less than 3.21 eV above the valence-band top its energy is below zero, so it would form until it had pushed the Fermi level back."]}, "run_times": {"this_property": ["Our DFT code, r²SCAN single point (20 atoms, 32 k-points): 14 s on 4 vCPUs (Intel Xeon 6975P-C).", "Our DFT code, HSE06 single point with band energies (20 atoms, 18 k-points, bands at 4 k-points): 80 s on 16 vCPUs (AMD EPYC).", "Our DFT code, r²SCAN single point with band energies (20 atoms, 75 k-points, bands at 4 k-points): 17 s on 4 vCPUs (Intel Xeon Platinum 8488C).", "Our DFT code, r²SCAN DFPT Γ-point phonons, permittivity and Born charges with their ground state (20 atoms, 32 k-points, further k-points of its own for the field's response): 31 s on 16 vCPUs (AMD EPYC).", "pydefect, finite-size charge corrections, 16 runs: 2 to 4 s each on 4 vCPUs, summing to 48 s.", "Our DFT code, r²SCAN single point, 3 runs (60 atoms, 1 k-point): from 20 s (charged cell) to 23 s on 16 vCPUs (Intel Xeon), summing to 64 s.", "Our DFT code, r²SCAN single point (60 atoms, 1 k-point): 36 s on 4 vCPUs (Intel Xeon).", "Our DFT code, r²SCAN single point with band energies (20 atoms, 75 k-points, bands at 13 k-points): 30 s on 4 vCPUs (Intel Xeon).", "Its runs, timed or not, include those on the perfect crystal, and any on an element, but not those behind its hull of competing phases."]}}